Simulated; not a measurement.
{"property": "core-level binding energies and their shifts (XPS)", "surface": "α-cristobalite SiO₂(101) with 4.9 single silanols per nm²", "species": "glycol (ethylene glycol), adsorbed whole. No atom of it is within bonding distance of the surface. It donates 2 hydrogen bonds and accepts 3 hydrogen bonds.", "structure_from": "r²SCAN+rVV10 in our DFT code relaxed it, after a search with a learned potential. It's the lowest structure found in which the adsorbate stays whole, and its reactions, which may lead lower, weren't searched for. In that functional it lies at -1.07 eV from the clean slab and the free adsorbate.", "series": ["Core levels after adsorption of glycol on the metals, nitrides and oxides that meet in selective deposition, changing the surface"], "slab": "The slab was cut from the bulk crystal, with two sheets of tetrahedra. Its lowest layers are held at the bulk's places, and their cut bonds are capped with H. Its top was annealed with the learned potential PET-MAD-S 1.6, and r²SCAN+rVV10 then chose among several forms. Here its cell has 66 O, 32 Si, 22 H and 2 C in all, on 1.63 nm², which makes 0.61 of the added species per nm².", "definition": "A binding energy is the energy that takes one electron out of that atom's core shell, with the other electrons relaxed and the nuclei held, as in the main line of an X-ray photoelectron spectrum (XPS). It counts from the clean face's vacuum level, with the substrate's own lines held where they are on the clean face, as spectra are aligned in practice. A measured spectrum counts from the sample's Fermi level, and so lies several eV lower, so it's the distances between the lines here, the substrate's included, that compare with one. A shift is this line less the other, so that a positive one is a higher binding energy. Its initial-state part is the change in the depth of the shell's Kohn–Sham level without a hole, and its final-state part is the rest, which is negative where the hole is better screened. Satellites, multiplets and vibrations are left out.", "method": "Plane-wave PAW DFT in VASP 6.6.1, in r²SCAN, HSE06 and PBEsol, all on that one structure, with a cutoff of 450 eV, real-space projectors, Gaussian smearing of 0.05 eV, the Γ point, and the Coulomb kernel cut off across the vacuum. The PAW files are O, Si_GW, H and C. Each energy is the difference of two self-consistent total energies, with and without the hole (ΔSCF). The hole is spherical and has no spin, and the rest of the core is frozen. The runs have no spin. The electron leaves the slab. Our own classical correction turns the thin slab, with a hole in every cell, into a thick solid with one hole. It treats the hole as a charge in a layered dielectric (after Komsa and Pasquarello, Phys. Rev. Lett. 110, 095505, 2013), whose permittivity is the slab's own answer to a field in r²SCAN. With a hole the bands' fillings are held, with few or no empty bands, so VASP's warnings of too few bands and of their order are expected. The energy is minimised until a step gains under 3 meV, or for at most 16 steps (twice, if those still gain over 30), in PBEsol from the ground state's orbitals, and then in each other functional from the last one's. That aims at the state which grows out of the ground state, though where the hole pulls an empty level down, electrons can drift into it. Charges are Bader's, from critic2, and count the hole's own. They're only a rough guide to a shift, since a hole makes its atom's basin swell, and the border between two atoms of one element moves easily. So a species' gain of Bader electrons overstates what the hole draws from the slab, most of all where its atom is bonded to the surface. A bond here is a distance within about 0.4 Å of the sum of two covalent radii.", "scale": "The calculation gives only differences, so each functional is made to match one measured line of each element, which no shift depends on: O 1s at 539.9 eV in H2O gas (as given by Ozaki et al., 2016); C 1s at 290.84 eV in CH4 gas (as given by Wang and Chong, 2025); Si 2p3/2 at 107.1 eV in SiH4 gas (our estimate from the 107.3 eV that Ozaki et al., 2016 give for Si 2p, which we take for the doublet's centre).", "known_errors": "Our lab check was on OH, water and small molecules on oxides, half of them on TiO₂. r²SCAN missed 14 measured shifts between two lines of one element in one sample by 0.30 eV on average, or 11% of their mean size (HSE06 by 0.31 eV and PBEsol by 0.29 eV), and by 1.1 at most, and had the right sign in 14 of the 14 of 0.2 eV or more. It missed 4 distances between lines of unlike elements by 0.34 eV on average, or 0.16% (HSE06 by 0.26 eV and PBEsol by 0.53 eV), and by 0.5 at most. That met our own marks. It had no case like this one, with such a species on this sort of substrate, so these values' errors may be larger. On the molecules by which we chose the PAW files, r²SCAN's shifts differed on average from those of all-electron PySCF, whose whole core relaxes, by 0.03 eV for O (2%; 8 molecules; 0.05 eV in the final-state part alone), 0.05 eV for C (1%; 10 molecules; 0.03 eV in the final-state part alone) and 0.18 eV for Si (7%; 6 molecules; 0.11 eV in the final-state part alone). In tests on a few insulators and semiconductors, a line moved by 0.03 eV on average and 0.16 at most with the holes twice as far apart, at the same coverage (21 holes, in PBEsol); by 0.03 eV on average and 0.10 at most with a thicker slab (9 holes, in PBEsol); by 0.01 eV on average and 0.08 at most with a finer k-mesh (15 holes, in PBEsol); by 0.03 eV on average and 0.13 at most with a cutoff of 600 eV and exact projectors (9 holes, in r²SCAN). Between our thin slabs of one compound, the distance of the substrate's own lines from each other varies by up to about 0.4 eV (0.7 in SrTiO₃). No shift of a surface species from a free molecule was checked against measurements, and such a one also has the error of the face's vacuum level. The lines are for this coverage, and include the field of the species in the other cells. In three PBEsol tests outside metals, a quarter of the coverage moved a line by 0.14 to 0.37 eV, or 14 to 27% of the species' change to the vacuum level. A line also depends on its structure: bonds 0.02 Å shorter moved one molecule's Hf 4f by 0.22 eV.", "substrate": {"about": "Its own lines are of a hole on one atom near the clean slab's middle, which is only 4 Å under its outermost atoms, moved by their initial-state shifts to the mean of that element's atoms there.", "binding_energy_eV": {"Si 2p3/2": {"r²SCAN": 108.64, "HSE06": 108.69, "PBEsol": 108.4}, "O 1s": {"r²SCAN": 537.97, "HSE06": 537.95, "PBEsol": 537.94}}, "electronic_permittivity_in_the_slab's_middle_in_r²SCAN": 2.2, "change_of_the_vacuum_level_from_the_clean_face's_in_r²SCAN_eV": -0.5}, "lines": [{"line": "O 1s", "atom": "O1", "which_is": "O in glycol (which has no bond to the surface), bonded to H and C", "atoms_like_it_with_itself": 2, "bond_lengths_ang": {"H": [0.97], "C": [1.43]}, "hydrogen_bonds": ["accepted from O, 1.62 Å from the H", "donated to O, 1.98 Å from the H"], "height_over_the_clean_face's_outermost_heavy_atom_ang": 1.5, "binding_energy_eV": {"r²SCAN": 539.03, "HSE06": 539.03, "PBEsol": 539.07}, "shifts": [{"from": "the substrate's own line", "eV": {"r²SCAN": 1.06, "HSE06": 1.08, "PBEsol": 1.12}, "initial-state_part_in_r²SCAN_eV": 0.56, "final-state_part_in_r²SCAN_eV": 0.5}, {"from": "free glycol's O bonded to H and C (the mean of 2 such atoms, at 538.90 eV in r²SCAN, which lie from 538.63 to 539.17)", "eV": {"r²SCAN": 0.13, "HSE06": 0.13, "PBEsol": 0.1}, "initial-state_part_in_r²SCAN_eV": 1.15, "final-state_part_in_r²SCAN_eV": -1.02}], "in_r²SCAN": {"bader_charge_without_and_with_the_hole_e": [-1.23, -0.73], "species'_gain_of_bader_electrons_with_the_hole": 0.11, "range_of_the_like_atoms'_initial-state_shifts_from_this_one_eV": [0.0, 0.1], "correction_for_the_hole's_images_already_included_eV": 2.23}}, {"line": "C 1s", "atom": "C2", "which_is": "C in glycol (which has no bond to the surface), bonded to 2 H, O and C", "atoms_like_it_with_itself": 2, "bond_lengths_ang": {"H": [1.09, 1.1], "O": [1.43], "C": [1.52]}, "height_over_the_clean_face's_outermost_heavy_atom_ang": 2.1, "binding_energy_eV": {"r²SCAN": 292.55, "HSE06": 292.61, "PBEsol": 292.51}, "shifts": [{"from": "free glycol's C bonded to 2 H, O and C (the mean of 2 such atoms, at 292.41 eV in r²SCAN, which lie from 292.30 to 292.51)", "eV": {"r²SCAN": 0.14, "HSE06": 0.17, "PBEsol": 0.09}, "initial-state_part_in_r²SCAN_eV": 0.93, "final-state_part_in_r²SCAN_eV": -0.79}], "in_r²SCAN": {"bader_charge_without_and_with_the_hole_e": [0.52, -0.57], "species'_gain_of_bader_electrons_with_the_hole": 0.09, "range_of_the_like_atoms'_initial-state_shifts_from_this_one_eV": [0.0, 0.14], "correction_for_the_hole's_images_already_included_eV": 2.28}}], "agreement_of_the_functionals": {"shifts_whose_sign_they_agree_on": 1, "shifts_whose_sign_they_disagree_on": 0, "other_shifts_within_0.1_eV_of_zero_in_one_or_more": 2, "their_mean_span": "0.06 eV, or 13% of the shifts' mean size"}, "clean_face's_top_atoms'_binding_energies_in_r²SCAN_eV": ["O bonded to H and Si, 0.3 Å deep: 538.52", "O bonded to 2 Si, 1.3 Å deep: 538.13", "O bonded to 2 Si, 1.9 Å deep: 538.04", "O bonded to 2 Si, 2.9 Å deep: 537.98"], "structure": {"about": "In Å, with z along the outward normal. The atoms with lines are numbered, and the rest of the species and the slab's nearest atoms follow.", "cell_ang": [[12.857, 0.0, 0.0], [-2.052, 12.692, 0.0], [0.0, 0.0, 22.0]], "atoms": ["O1 0.00 0.00 0.00", "C2 -1.24 0.30 0.64", "O -1.35 2.61 -0.22", "C -1.30 1.78 0.95", "H -0.45 2.60 -0.61", "H -2.20 1.99 1.53", "H -0.43 2.07 1.56", "H -2.08 0.01 0.01", "H -1.31 -0.25 1.59", "H -0.02 -0.84 -0.48", "H 0.73 1.11 -0.93", "H -2.35 1.83 -1.31", "O 1.05 1.98 -1.27", "O 1.13 -1.88 -1.71", "H -2.36 4.27 -0.95", "O -3.03 1.30 -1.80", "H 2.03 -1.76 -1.38", "O -0.19 3.24 -3.20", "Si 1.18 2.46 -2.80", "O -2.95 4.90 -1.37", "O -1.93 -0.67 -3.26", "Si 0.99 -2.46 -3.23", "Si -2.82 0.69 -3.27"]}, "run_times": ["the ground state of a slab in VASP, in PBEsol and then r²SCAN and then HSE06, with its answer to a field (122 atoms): 1,273 s on 16 vCPUs (AMD EPYC).", "a core hole of a slab in VASP, in PBEsol and then r²SCAN and then HSE06, 2 runs (122 atoms): 596 to 648 s each on 16 vCPUs (AMD EPYC)."]}